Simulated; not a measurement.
{"formula": "CsNaTe", "space_group": "P4/nmm", "property": "electric field gradients and quadrupole couplings", "method": {"name": "r²SCAN+rVV10", "program": "dft", "known_error": "In our tests on 74 crystals, 83 quadrupole couplings of various elements lay typically 10% from the measured ones, and within 25% four times in five, though small ones can be far off."}, "notes": ["The gradients are for atoms at rest. Vzz is the tensor's principal value of largest size. A coupling is the size of eQVzz/h, for the isotope's tabulated quadrupole moment Q (Stone, IAEA, INDC(NDS)-0833, 2021).", "Spin–orbit coupling is left out, which can move the gradients at and beside Te. In our tests it moved some heavy elements' by next to nothing, and Bi's in Bi₂Se₃ by over half.", "The remaining notes are on the crystal's structure and ground state.", "The gap in r²SCAN+rVV10 is typically 20 to 30% too narrow, by our tests.", "With spin–orbit coupling a gap in r²SCAN+rVV10 is usually too narrow, so it needn't be nearer the real one than the gap without."], "caution": "The crystal's structure or ground state is in some doubt; see the notes after the results.", "structure": {"origin_choice": 2, "cell": {"a": 5.278, "c": 8.508}, "sites": [["Cs", "2c", 0.25, 0.25, 0.3449], ["Na", "2a", 0.75, 0.25, 0], ["Te", "2c", 0.25, 0.25, 0.7998]], "relaxed_in": "r²SCAN+rVV10", "starting_structure": "a calculated one from the Materials Project"}, "values": {"sites": {"Cs": {"Vzz_1e21_V_per_m2": 1.65, "asymmetry": 0.0, "isotope": "133Cs", "quadrupole_coupling_size_MHz": 0.137, "highest_NQR_line_MHz": 0.029}, "Na": {"Vzz_1e21_V_per_m2": 0.29, "asymmetry": 0.0, "Vzz_axis": "along c", "isotope": "23Na", "quadrupole_coupling_size_MHz": 0.737, "highest_NQR_line_MHz": 0.369}, "Te": {"Vzz_1e21_V_per_m2": 1.47, "asymmetry": 0.0}}}, "ground_state": {"method": "r²SCAN+rVV10", "program": "dft", "energy_above_hull_meV_per_atom": 0, "magnetic_order": "none"}, "notes_on_the_results": {"notes": ["The remaining notes are on the crystal's structure and ground state.", "Learned potentials relaxed some other structures of this formula and put them higher, and DFT didn't calculate them, so one may still be lower."]}, "run_times": {"this_property": ["r²SCAN+rVV10 single point with electric field gradients (6 atoms, 150 k-points): 9 s on 4 vCPUs (AMD EPYC)."]}}